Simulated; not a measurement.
{"formula": "K2HAsO4·6H2O", "space_group": "Cc", "property": "orbital make-up of the electronic states", "method": {"name": "r²SCAN, with Löwdin's projections of the states", "program": "our DFT code", "known_error": "In our tests on 61 crystals, our DFT code and VASP agreed within 0.05 eV on a centre and 1 point on a share nine times in ten, but another choice of orbitals often changes a share by 10 to 60% of itself, and typically moves a centre by 0.1 eV, or by 0.3 for an early metal's d and 0.7 for a metal's p."}, "notes": ["Our DFT code projects the states on free atoms' orbitals, made orthogonal by Löwdin's method, and our own script averages over energy, so counts and shares are approximate.", "A shell's centre is the mean energy of the middle 80% of its filled states, over all its element's atoms, and its marks are the means around their 10% and 90% points. Its count includes its share of the bonds, so a formally empty shell has one too.", "What a shell has below the lowest energy that is counted, as in the 2s bands of N, O and F, is left out, so its count can be short.", "Energies are from the valence-band top, and states are counted down to −12 eV, or −17 for K 3p and As 4s. A shell may have gaps between its marks, so its centre is a mean and needn't be a level. Weight in a distant band can pull a mark far out, and the centre too.", "The shares of the highest filled and the lowest empty state are means over any states that are degenerate with them. Those within 0.3 eV can differ, since a flatter band nearby can outweigh that state.", "The remaining notes are on the crystal's structure and ground state.", "The gap in r²SCAN is typically 20 to 30% too narrow, by our tests."], "caution": "Some of these results are doubtful; see the notes after them.", "structure": {"cell": {"a": 9.191, "b": 9.359, "c": 12.602, "beta": 94.16}, "sites": [["K", "4a", 0, 0.1312, 0], ["K", "4a", 0.1235, 0.2521, 0.7133], ["H", "4a", 0.0234, 0.0426, 0.2749], ["H", "4a", 0.0865, 0.2119, 0.4627], ["H", "4a", 0.158, 0.4565, 0.4626], ["H", "4a", 0.2085, 0.4835, 0.0776], ["H", "4a", 0.2255, 0.1249, 0.4848], ["H", "4a", 0.2642, 0.3293, 0.9481], ["H", "4a", 0.2855, 0.1393, 0.1616], ["H", "4a", 0.3038, 0.1367, 0.3339], ["H", "4a", 0.3362, 0.143, 0.0469], ["H", "4a", 0.3594, 0.2079, 0.8979], ["H", "4a", 0.3678, 0.4692, 0.2637], ["H", "4a", 0.3983, 0.0633, 0.64], ["H", "4a", 0.4267, 0.0346, 0.3831], ["As", "4a", 0.0802, 0.339, 0.2497], ["O", "4a", 0.026, 0.3651, 0.3735], ["O", "4a", 0.1303, 0.141, 0.5121], ["O", "4a", 0.1486, 0.1741, 0.237], ["O", "4a", 0.1866, 0.4701, 0.2107], ["O", "4a", 0.2373, 0.4944, 0.004], ["O", "4a", 0.2632, 0.2288, 0.9241], ["O", "4a", 0.3665, 0.1093, 0.1187], ["O", "4a", 0.3804, 0.1277, 0.3917], ["O", "4a", 0.4214, 0.1637, 0.6629], ["O", "4a", 0.4681, 0.4586, 0.295]], "relaxed_in": "r²SCAN", "starting_structure": "a calculated one from the Materials Project"}, "values": {"filled_shells": {"K 3p": {"electrons_per_atom": 6.0, "centre_eV": -10.52, "lower_mark_eV": -10.6, "upper_mark_eV": -10.5}, "H 1s": {"electrons_per_atom": 0.4, "centre_eV": -6.07, "lower_mark_eV": -7.1, "upper_mark_eV": -3.2}, "As 4s": {"electrons_per_atom": 0.5, "centre_eV": -7.91, "lower_mark_eV": -8.3, "upper_mark_eV": -5.5}, "As 4p": {"electrons_per_atom": 1.2, "centre_eV": -3.91, "lower_mark_eV": -6.3, "upper_mark_eV": -2.1}, "O 2p": {"electrons_per_atom": 5.0, "centre_eV": -2.46, "lower_mark_eV": -6.6, "upper_mark_eV": -0.4}}, "shares_within_0.3_eV_of_the_valence_band_top_percent": {"O 2p": 98, "the rest": 1}, "shares_within_0.3_eV_of_the_conduction_band_bottom_percent": {"H 1s": 16, "O 2p": 12, "As 4s": 11, "the rest": 60}, "shares_of_the_highest_filled_state_percent": {"O 2p": 98, "the rest": 1}, "shares_of_the_lowest_empty_state_percent": {"H 1s": 16, "As 4s": 10, "O 2p": 10, "the rest": 64}}, "ground_state": {"method": "r²SCAN", "program": "our DFT code", "energy_above_hull_meV_per_atom": 0, "magnetic_order": "none"}, "notes_on_the_results": {"notes": ["The highest energy at which K 3p holds most of the states is −10.44 eV, and the next band begins 2.10 eV above that.", "The rest of the states lies in shells that aren't named, such as most elements' outer s, or in no orbital, as between the atoms. At the conduction-band bottom it is so large that the named shells are a poor description. Most metals' empty p shells aren't projected on, so their neighbours' counts and shares take in part of that weight."]}, "run_times": {"this_property": ["Our DFT code, r²SCAN single point with density of states (52 atoms, 48 k-points, 405-point k-mesh for the density of states): 2.1 min on 16 vCPUs (AMD EPYC)."]}}